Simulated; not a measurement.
{"formula": "Cu3GeCl2F6", "space_group": "C2/m", "property": "magnetic ground state among collinear orders", "method": {"name": "r²SCAN", "program": "dft", "known_error": "On oxides and halides that come out as metals without a U in our tests, it told rightly whether a magnet has a net moment or is an antiferromagnet in 25 of 44, and gave moments to 32 of 38 that have no magnetic order. Its competing phases and elements may have used any of our builds. Put on one zero, their energies agreed within 0.13 meV per atom in nine of ten, but about one magnetic run in fifty ended in another state."}, "notes": ["The moments are spins alone, and a site's is that within a sphere whose radius is about 0.4 of its atom's shortest bond.", "A label such as Cu1 counts that element's sites, in the structure's order.", "r²SCAN binds monovalent Cu in halides too weakly against divalent Cu and the metal, by 0.3 to 0.5 eV for each Cu atom in our tests against measurement. So it makes the real CuCl, CuBr and CuI unstable, and halides with less Cu too stable.", "Without a U, r²SCAN can turn an insulating oxide or halide with moments into a metal.", "r²SCAN can give a metal moments that are too large, or that the real one lacks, and can choose the wrong order."], "caution": "Some of these results are doubtful; see the notes after them.", "values": {"magnetic_order": "ferromagnetic", "kind_of_order_is_decided_in_this_method": false, "net_moment_μB_per_formula_unit": 1.0, "magnetisation_T": 0.069, "site_moments_μB": {"Cu1": 0.35, "Cu2": 0.23, "Cl": 0.04}, "spin_polarisation_at_fermi_level_percent": -100, "whole_band_gap_of_the_insulating_spin_eV": 2.56, "list_of_orders": [{"order": "parallel spins", "energy_meV_per_magnetic_atom": 0}, {"order": "spins opposed in none of the Cu2–Cu2 pairs at 3.02 Å, none of the Cu1–Cu2 pairs at 4.01 Å, all at 4.16 Å and all of the Cu1–Cu1 pairs at 4.64 Å", "energy_meV_per_magnetic_atom": 3.6}, {"order": "spins opposed in half of the Cu2–Cu2 pairs at 3.02 Å, 1/4 of the Cu1–Cu2 pairs at 4.01 Å, 1/4 at 4.16 Å and none of the Cu1–Cu1 pairs at 4.64 Å", "energy_meV_per_magnetic_atom": 9.3}, {"order": "spins opposed in all of the Cu2–Cu2 pairs at 3.02 Å, half of the Cu1–Cu2 pairs at 4.01 Å, half at 4.16 Å and all of the Cu1–Cu1 pairs at 4.64 Å", "energy_meV_per_magnetic_atom": 12.9}]}, "structure": {"cell": {"a": 11.998, "b": 6.048, "c": 4.642, "beta": 92.53}, "sites": [["Cu", "2a", 0, 0, 0], ["Cu", "4f", 0.25, 0.25, 0.5], ["Ge", "2d", 0, 0.5, 0.5], ["Cl", "4i", 0.1808, 0, 0.1901], ["F", "4i", 0.3714, 0, 0.6911], ["F", "8j", 0.0586, 0.2857, 0.7322]], "relaxed_in": "r²SCAN", "starting_structure": "a calculated one from the Alexandria database"}, "ground_state": {"method": "r²SCAN", "program": "dft", "energy_above_hull_meV_per_atom": 42}, "notes_on_the_results": {"notes": ["By their coarse meshes of k-points, the list's energies can be several meV off.", "The polarisation is averaged over about 0.1 eV, and is negative since it favours the minority spin.", "The magnetic order is undecided, since the lowest states are too close to rank with confidence. One of them has opposed spins and no net moment, and the values are for another.", "This is the lowest state found from 12 collinear starts. The list's distances and energies, per Cu, are from rougher runs with fewer k-points, on the structure relaxed from parallel spins. With the full k-points, and relaxed only where that promised a gain, the best other state lies 3.5 meV per Cu higher. The list leaves out further states, from +12.5 up.", "The ground state's Fermi level lies about 0.4 eV below a gap of about 1.8 eV, with 1 hole between them for every 12 atoms. It is a half-metal, with its gap in the majority spin."]}}